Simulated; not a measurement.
{"formula": "BaZrSe3", "space_group": "C222_1", "property": "Bader charges", "method": {"name": "r²SCAN+rVV10, with Bader's analysis of the density", "program": "our DFT code", "known_error": "In our tests on over 100 crystals, our DFT code's and VASP's mean charges of an element differed by 0.01 e in the median, and by about 0.3 e at most, in perchlorates, where our DFT code's match a calculation with all the electrons."}, "notes": ["A Bader charge is not an oxidation state: in a salt it's usually smaller, and in an alloy it also counts how the atoms share the space.", "Our own script averages the atoms' charges, and gives any maximum of the density on a bond between two like atoms of a non-metal or metalloid to those atoms.", "Electrons between the atoms, as in an electride, count as an atom's unless the density has a maximum there."], "caution": "The crystal's structure or ground state is in some doubt; see the notes after the results.", "values": {"mean_charges_e": {"Ba": 1.55, "Zr": 1.96, "Se": -1.17}, "mean_basin_volumes_Å3": {"Ba": 28.9, "Zr": 13.1, "Se": 33.1}}, "structure": {"cell": {"a": 7.167, "b": 12.399, "c": 6.363}, "sites": [["Ba", "4b", 0, 0.1689, 0.25], ["Zr", "4a", 0.5289, 0, 0], ["Se", "4b", 0, 0.6728, 0.25], ["Se", "8c", 0.2393, 0.0866, 0.7639]], "relaxed_in": "r²SCAN+rVV10", "starting_structure": "a calculated one from the Alexandria database"}, "ground_state": {"method": "r²SCAN+rVV10", "program": "our DFT code", "energy_above_hull_meV_per_atom": 74, "magnetic_order": "none"}, "notes_on_the_results": {"notes": ["The remaining notes are on the crystal's structure and ground state.", "The crystal lies 74 meV per atom above another structure of this formula, one from the Materials Project in space group Pnma.", "The ground state's bands, in r²SCAN+rVV10, touch or overlap only slightly, and that functional can close a real gap."]}, "run_times": {"this_property": ["Our DFT code, r²SCAN+rVV10 single point with Bader charges (10 atoms, 336 k-points): 11 s on 16 vCPUs (AMD EPYC)."]}}